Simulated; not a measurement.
{"material": "amorphous Be₂Y₂O₅ on monolayer WSe₂", "family": "amorphous insulators on monolayer channels", "design": {"channel": "WSe2", "host": "Be", "guest": "Y", "share": 0.5, "nitrogen": 0}, "what": "one periodic stack of amorphous Be₂Y₂O₅ and monolayer WSe₂, with two interfaces", "formula": "Be30W12Y30H8O79Se24", "method": "A stack is periodic, with one perfect trigonal prismatic sheet of 12 formula units between the two faces of a film of the insulator. The film was melted and quenched alone by the learned potential PET-MAD, with every mass set to 25 u, and four hydrogens on each face, which extra anions balance (two H₂O in an oxide). Restraints kept it within 21 Å, the anions apart, and each hydrogen on an anion near its face. That potential, with D3's dispersion, laid the sheet on the film and set the stack's height. Then r²SCAN+rVV10 relaxed its atoms for up to about eight steps at Γ, and r²SCAN at one other k-point lined up the sheet and the film's middle by the potentials at their atoms. The insulator's edges are medians over 6 cells of the glass alone, which PET-MAD quenched and r²SCAN relaxed. They are from PBE0 with 1/ε∞ of exact exchange, in one snapshot of PET-MAD's zero-point and 300 K vibrations. The sheet is cut from the 2H crystal, as r²SCAN+rVV10 relaxes that. Its edges are the free sheet's in HSE06, each moved as spin–orbit coupling moves r²SCAN's. The code is our DFT code, but for the crystal, the spin–orbit shifts and the glass's ε∞, which are VASP's.", "check_against_measurements": {"summary": "This method failed its check, against 20 barriers for holes by photoemission on MoS₂ and WS₂ of one or more layers. A change of insulator was 1.31 eV off (root mean square), where 0.5 was allowed and predicting no change gives 1.28. The values were 1.0 eV off, and the worst, one each of TiO₂ and ZnO, 2.5 eV. Three changes of channel on silica were 0.95 eV off, against 0.57. Six conduction edges by internal photoemission were from 0.4 eV too low to 1.4 eV too high. These figures are from before hydrogen was tethered to the anions in the melt. The channel's gap, which the barrier for electrons subtracts, is unchecked, as are the density, the permittivity and the bonds.", "properties": {}}, "caveats": ["The barriers rest on the dipoles of the film's faces, which the potential and the assumed amount of hydrogen set, and the standard errors leave that out. The potential feels no long-range field, and nothing keeps a film unpolarised. So a stack's barriers are for the film's middle, between faces whose own can differ by 2 eV. An insulator that is grown on a sheet may meet it quite differently, and its screening of the sheet's gap isn't included.", "A stack has a gap if r²SCAN gives it over 0.3 eV at its one k-point. The others are averaged in, and the mean is unsound if they are the majority.", "By our own rule, a cell is partly crystallised if its cations' strongest Bragg peak is over half a perfect crystal's. Glassy ones have 0.15 to 0.4 of it, and some lie between.", "The hybrid's gaps of these glasses can miss those of real films by about 2 eV either way. Silica's is 9.9 eV against a measured 8.9 (Afanas'ev and Stesmans, 2000).", "The quick quench leaves defects in some films, such as molecules of water, or silicon with under four anions."], "this_stack": {"electron_barrier_ev": 2.708, "hole_barrier_ev": 2.107, "r2scan_gap_at_one_k_point_ev": 2.156}, "mean_of_all_stacks": {"electron_barrier_ev": 2.853, "hole_barrier_ev": 1.963, "percent_with_a_gap": 100.0}, "partly_crystallised": false, "strongest_bragg_peak_of_the_cations": 0.156, "closest_pair_across_without_hydrogen": {"atoms": "Se–Be", "angstrom": 2.68}, "hydrogens_on_no_anion": 0, "oxygens_with_two_or_more_hydrogens": 0, "quench_ps": 14.7, "structure_from_learned_potential": {"lattice_angstrom": [[11.424, 0.0, 0.0], [-5.712, 9.894, 0.0], [0.0, 0.0, 24.235]], "sites_fractional": [["W", 0.1581, 0.6555, 0.0755], ["Se", 0.8243, 0.3229, 0.0052], ["Se", 0.8216, 0.3201, 0.1426], ["W", 0.3239, 0.988, 0.0748], ["Se", 0.9902, 0.6545, 0.0083], ["Se", 0.9892, 0.6538, 0.144], ["W", 0.1569, 0.1563, 0.075], ["Se", 0.8247, 0.8208, 0.0055], ["Se", 0.8219, 0.8223, 0.1435], ["W", 0.3238, 0.4889, 0.0744], ["Se", 0.9921, 0.1563, 0.0054], ["Se", 0.9894, 0.1551, 0.1433], ["W", 0.4892, 0.8207, 0.0733], ["Se", 0.1571, 0.4894, 0.0061], ["Se", 0.157, 0.4877, 0.1435], ["W", 0.4898, 0.3236, 0.0736], ["Se", 0.1554, 0.9862, 0.008], ["Se", 0.157, 0.9891, 0.1437], ["W", 0.6568, 0.6553, 0.0742], ["Se", 0.3227, 0.3221, 0.0055], ["Se", 0.3241, 0.323, 0.1432], ["W", 0.8258, 0.9888, 0.0734], ["Se", 0.4902, 0.6543, 0.0051], ["Se", 0.4904, 0.6564, 0.1426], ["W", 0.6566, 0.1561, 0.0728], ["Se", 0.3222, 0.8214, 0.0057], ["Se", 0.3261, 0.8231, 0.1436], ["W", 0.8217, 0.4874, 0.0749], ["Se", 0.4881, 0.1547, 0.0051], ["Se", 0.4902, 0.1579, 0.1413], ["W", 0.9883, 0.8207, 0.0759], ["Se", 0.6573, 0.489, 0.0051], ["Se", 0.6555, 0.4889, 0.1433], ["W", 0.9902, 0.3217, 0.0745], ["Se", 0.6574, 0.9883, 0.0047], ["Se", 0.658, 0.9876, 0.1398], ["O", 0.9719, 0.6546, 0.4673], ["O", 0.8731, 0.3594, 0.4383], ["Be", 0.0906, 0.0598, 0.8468], ["Be", 0.7657, 0.2813, 0.7476], ["O", 0.4015, 0.0536, 0.7392], ["Be", 0.9686, 0.6322, 0.3489], ["O", 0.7575, 0.9137, 0.5879], ["Y", 0.9045, 0.5511, 0.805], ["O", 0.6216, 0.9993, 0.4914], ["O", 0.6263, 0.0588, 0.8459], ["Y", 0.0867, 0.0677, 0.4636], ["Be", 0.0566, 0.323, 0.5801], ["Be", 0.5946, 0.944, 0.8016], ["O", 0.9558, 0.07, 0.2883], ["Be", 0.688, 0.2095, 0.2606], ["Y", 0.9854, 0.0469, 0.6005], ["O", 0.1088, 0.5943, 0.7561], ["O", 0.3765, 0.3296, 0.7065], ["O", 0.6483, 0.2927, 0.7178], ["O", 0.9534, 0.9239, 0.5289], ["O", 0.5623, 0.0597, 0.2455], ["Y", 0.8317, 0.877, 0.3459], ["O", 0.2102, 0.2773, 0.4213], ["O", 0.2875, 0.1794, 0.5087], ["O", 0.0414, 0.5478, 0.3422], ["Be", 0.8853, 0.1315, 0.3967], ["Y", 0.6843, 0.2185, 0.4728], ["Be", 0.282, 0.3008, 0.5389], ["O", 0.6095, 0.3579, 0.4815], ["O", 0.0621, 0.7821, 0.37], ["O", 0.7171, 0.7008, 0.2954], ["O", 0.1484, 0.8991, 0.467], ["Y", 0.3586, 0.1277, 0.82], ["Be", 0.5904, 0.7092, 0.2768], ["Be", 0.0956, 0.5233, 0.5514], ["O", 0.7076, 0.956, 0.7616], ["O", 0.5614, 0.2447, 0.8604], ["O", 0.4035, 0.4387, 0.5073], ["Be", 0.1508, 0.5029, 0.3387], ["O", 0.4177, 0.0631, 0.4978], ["O", 0.9461, 0.7602, 0.7843], ["O", 0.4409, 0.9049, 0.5696], ["O", 0.1776, 0.4756, 0.599], ["Y", 0.0412, 0.7864, 0.5442], ["O", 0.1818, 0.4264, 0.2917], ["Y", 0.4349, 0.5936, 0.4287], ["O", 0.6161, 0.7905, 0.4089], ["O", 0.0562, 0.0102, 0.3764], ["O", 0.6958, 0.2419, 0.5665], ["O", 0.3311, 0.5501, 0.7414], ["O", 0.8241, 0.2032, 0.716], ["O", 0.1042, 0.3646, 0.7168], ["O", 0.2603, 0.9114, 0.8418], ["O", 0.2112, 0.0146, 0.2961], ["Y", 0.5637, 0.3533, 0.5702], ["Be", 0.845, 0.3477, 0.5819], ["O", 0.4542, 0.8324, 0.7872], ["Be", 0.5237, 0.5731, 0.528], ["O", 0.9665, 0.3731, 0.545], ["Be", 0.5769, 0.3828, 0.8438], ["Be", 0.0024, 0.7915, 0.4308], ["O", 0.2126, 0.9751, 0.5804], ["O", 0.1571, 0.1269, 0.7915], ["Be", 0.9639, 0.2671, 0.6879], ["Be", 0.3085, 0.9708, 0.4474], ["Y", 0.4405, 0.1178, 0.3189], ["Be", 0.7554, 0.4276, 0.6726], ["O", 0.8647, 0.4283, 0.6333], ["O", 0.595, 0.9871, 0.674], ["Y", 0.6595, 0.0352, 0.5898], ["O", 0.1897, 0.5629, 0.4966], ["Y", 0.6168, 0.4908, 0.7407], ["Be", 0.1578, 0.9569, 0.3593], ["O", 0.9916, 0.2672, 0.3712], ["Be", 0.1781, 0.5137, 0.7402], ["Be", 0.4581, 0.9476, 0.504], ["Y", 0.1671, 0.6802, 0.4266], ["Y", 0.0628, 0.3468, 0.4589], ["O", 0.3985, 0.2869, 0.3355], ["O", 0.6503, 0.475, 0.6459], ["O", 0.8998, 0.0923, 0.4557], ["Be", 0.5095, 0.1723, 0.7034], ["O", 0.4547, 0.1783, 0.6437], ["O", 0.9517, 0.9351, 0.8502], ["Y", 0.833, 0.3458, 0.35], ["O", 0.6444, 0.3052, 0.2858], ["Y", 0.3488, 0.6857, 0.5692], ["Y", 0.7163, 0.6948, 0.6248], ["O", 0.4727, 0.5571, 0.2777], ["O", 0.4452, 0.3609, 0.8137], ["Y", 0.6025, 0.477, 0.3147], ["O", 0.1224, 0.6627, 0.5792], ["Y", 0.5074, 0.7669, 0.7104], ["O", 0.7723, 0.0399, 0.3564], ["Y", 0.7427, 0.8691, 0.4893], ["O", 0.8382, 0.5319, 0.7206], ["Be", 0.5167, 0.9142, 0.2779], ["O", 0.9994, 0.7149, 0.8786], ["Y", 0.4098, 0.2834, 0.4305], ["Be", 0.7128, 0.0542, 0.7153], ["Y", 0.3069, 0.4512, 0.6546], ["O", 0.9709, 0.9517, 0.6811], ["Be", 0.3795, 0.2566, 0.6537], ["O", 0.9327, 0.7383, 0.6272], ["Be", 0.0212, 0.8512, 0.6704], ["O", 0.8579, 0.791, 0.4312], ["O", 0.7008, 0.5091, 0.8235], ["O", 0.2103, 0.1228, 0.8883], ["O", 0.667, 0.595, 0.5401], ["O", 0.2447, 0.5528, 0.3893], ["Be", 0.9671, 0.8102, 0.8437], ["O", 0.3646, 0.855, 0.4501], ["O", 0.5876, 0.8377, 0.2702], ["O", 0.5564, 0.5038, 0.4028], ["O", 0.5123, 0.698, 0.5117], ["O", 0.8211, 0.2214, 0.2756], ["Be", 0.8548, 0.1164, 0.2992], ["Y", 0.1496, 0.2109, 0.3315], ["Y", 0.559, 0.9437, 0.3928], ["Be", 0.302, 0.064, 0.5324], ["Y", 0.0356, 0.6169, 0.6656], ["Y", 0.8666, 0.8886, 0.7603], ["O", 0.3485, 0.314, 0.6018], ["O", 0.4298, 0.915, 0.3251], ["O", 0.9649, 0.2181, 0.628], ["O", 0.6776, 0.7055, 0.7172], ["O", 0.1421, 0.8411, 0.6911], ["O", 0.3196, 0.7557, 0.6743], ["Y", 0.3359, 0.9465, 0.6419], ["O", 0.799, 0.319, 0.8087], ["Be", 0.6746, 0.2193, 0.8413], ["O", 0.3068, 0.0484, 0.3942], ["Y", 0.2637, 0.3367, 0.7766], ["O", 0.4803, 0.6401, 0.6283], ["O", 0.1168, 0.2499, 0.5402], ["O", 0.8126, 0.538, 0.3589], ["Y", 0.2656, 0.8183, 0.7621], ["Y", 0.7539, 0.5603, 0.4465], ["O", 0.6097, 0.1669, 0.3871], ["H", 0.5821, 0.0423, 0.2084], ["H", 0.1568, 0.9639, 0.2653], ["H", 0.1272, 0.4087, 0.2592], ["H", 0.3766, 0.5241, 0.2759], ["H", 0.1997, 0.0893, 0.9255], ["H", 0.9882, 0.7032, 0.918], ["H", 0.1934, 0.8566, 0.8692], ["H", 0.5516, 0.0219, 0.8714]]}, "structure_after_r2scan": {"lattice_angstrom": [[11.424, 0.0, 0.0], [-5.712, 9.894, 0.0], [0.0, 0.0, 24.235]], "sites_fractional": [["W", 0.0574, 0.5965, 0.077], ["Se", 0.725, 0.2638, 0.0073], ["Se", 0.7255, 0.2649, 0.1435], ["W", 0.2239, 0.9294, 0.0769], ["Se", 0.8906, 0.5966, 0.0084], ["Se", 0.8902, 0.596, 0.1462], ["W", 0.057, 0.0972, 0.0774], ["Se", 0.7245, 0.7626, 0.0073], ["Se", 0.7237, 0.7643, 0.1459], ["W", 0.2245, 0.4301, 0.0771], ["Se", 0.8924, 0.0972, 0.0071], ["Se", 0.8895, 0.0959, 0.1463], ["W", 0.3895, 0.7619, 0.0755], ["Se", 0.0583, 0.4304, 0.0079], ["Se", 0.0573, 0.4295, 0.146], ["W", 0.3905, 0.2639, 0.0769], ["Se", 0.0559, 0.9293, 0.0091], ["Se", 0.0569, 0.9297, 0.1463], ["W", 0.5576, 0.5973, 0.0766], ["Se", 0.2236, 0.2637, 0.0083], ["Se", 0.224, 0.2635, 0.1465], ["W", 0.7255, 0.9301, 0.0758], ["Se", 0.3903, 0.5952, 0.0073], ["Se", 0.3913, 0.5977, 0.1457], ["W", 0.5571, 0.096, 0.0756], ["Se", 0.2226, 0.7631, 0.0073], ["Se", 0.2248, 0.763, 0.1457], ["W", 0.7236, 0.4309, 0.0763], ["Se", 0.3902, 0.097, 0.0077], ["Se", 0.3905, 0.0967, 0.1453], ["W", 0.8895, 0.7624, 0.0774], ["Se", 0.5565, 0.4299, 0.0075], ["Se", 0.5576, 0.431, 0.1459], ["W", 0.892, 0.2627, 0.0764], ["Se", 0.5576, 0.9294, 0.0066], ["Se", 0.5568, 0.9264, 0.1431], ["O", 0.0079, 0.6825, 0.4647], ["O", 0.9132, 0.393, 0.434], ["Be", 0.1024, 0.0619, 0.8493], ["Be", 0.7804, 0.2844, 0.7439], ["O", 0.4195, 0.067, 0.7468], ["Be", 0.0042, 0.6543, 0.3482], ["O", 0.7659, 0.9036, 0.5851], ["Y", 0.9201, 0.5581, 0.8018], ["O", 0.6552, 0.0211, 0.492], ["O", 0.6392, 0.067, 0.8434], ["Y", 0.1122, 0.0932, 0.4617], ["Be", 0.0737, 0.3354, 0.5748], ["Be", 0.6088, 0.9493, 0.8004], ["O", 0.9974, 0.104, 0.2865], ["Be", 0.7247, 0.2425, 0.2535], ["Y", 0.0464, 0.0784, 0.6022], ["O", 0.1222, 0.601, 0.7556], ["O", 0.3985, 0.343, 0.7064], ["O", 0.6631, 0.2967, 0.7143], ["O", 0.9842, 0.9563, 0.5288], ["O", 0.5933, 0.0901, 0.2455], ["Y", 0.8701, 0.9124, 0.3461], ["O", 0.2527, 0.3001, 0.419], ["O", 0.3105, 0.1907, 0.5097], ["O", 0.0721, 0.5673, 0.3403], ["Be", 0.9319, 0.1778, 0.3887], ["Y", 0.7414, 0.2505, 0.4778], ["Be", 0.2968, 0.301, 0.5451], ["O", 0.6467, 0.3751, 0.4864], ["O", 0.1009, 0.8066, 0.37], ["O", 0.7509, 0.7276, 0.2975], ["O", 0.192, 0.9325, 0.4727], ["Y", 0.3738, 0.1362, 0.8265], ["Be", 0.6264, 0.7417, 0.2831], ["Be", 0.1121, 0.5413, 0.552], ["O", 0.7223, 0.9596, 0.761], ["O", 0.5831, 0.2587, 0.862], ["O", 0.4495, 0.4354, 0.5362], ["Be", 0.1581, 0.4867, 0.3432], ["O", 0.4463, 0.08, 0.501], ["O", 0.9777, 0.7723, 0.781], ["O", 0.4658, 0.9059, 0.5667], ["O", 0.1953, 0.4878, 0.5949], ["Y", 0.0546, 0.7998, 0.5444], ["O", 0.2283, 0.4497, 0.2916], ["Y", 0.4835, 0.631, 0.4054], ["O", 0.6678, 0.8304, 0.4024], ["O", 0.0959, 0.0353, 0.3739], ["O", 0.7175, 0.2456, 0.5707], ["O", 0.3451, 0.5561, 0.7397], ["O", 0.8399, 0.2056, 0.7128], ["O", 0.1191, 0.3757, 0.7103], ["O", 0.2825, 0.9171, 0.8458], ["O", 0.2545, 0.0394, 0.2956], ["Y", 0.5582, 0.3211, 0.5711], ["Be", 0.8668, 0.3511, 0.5865], ["O", 0.4685, 0.837, 0.7871], ["Be", 0.556, 0.5801, 0.5206], ["O", 0.9805, 0.3875, 0.5424], ["Be", 0.5956, 0.3941, 0.8426], ["Be", 0.0332, 0.8122, 0.4285], ["O", 0.2243, 0.9819, 0.5801], ["O", 0.1809, 0.1454, 0.7991], ["Be", 0.9778, 0.2774, 0.682], ["Be", 0.3473, 0.9911, 0.4475], ["Y", 0.4833, 0.1447, 0.3204], ["Be", 0.772, 0.432, 0.6696], ["O", 0.8917, 0.4294, 0.6386], ["O", 0.6086, 0.9899, 0.6734], ["Y", 0.687, 0.0385, 0.5909], ["O", 0.205, 0.5848, 0.4969], ["Y", 0.6316, 0.4938, 0.737], ["Be", 0.1964, 0.9798, 0.3588], ["O", 0.0427, 0.3167, 0.3642], ["Be", 0.1922, 0.5216, 0.7374], ["Be", 0.4905, 0.9669, 0.5046], ["Y", 0.2015, 0.7012, 0.4248], ["Y", 0.1055, 0.3781, 0.4563], ["O", 0.4387, 0.3118, 0.3352], ["O", 0.6668, 0.4727, 0.6367], ["O", 0.9406, 0.1335, 0.4466], ["Be", 0.5191, 0.1755, 0.7059], ["O", 0.4536, 0.1733, 0.6471], ["O", 0.9633, 0.9362, 0.8475], ["Y", 0.8608, 0.3706, 0.3469], ["O", 0.6813, 0.3352, 0.2837], ["Y", 0.3762, 0.6865, 0.5594], ["Y", 0.7297, 0.7005, 0.6213], ["O", 0.5003, 0.6041, 0.3066], ["O", 0.4605, 0.3695, 0.8158], ["Y", 0.6425, 0.5039, 0.3171], ["O", 0.1361, 0.6777, 0.5805], ["Y", 0.5189, 0.7703, 0.7098], ["O", 0.8135, 0.0868, 0.3505], ["Y", 0.7708, 0.8698, 0.4919], ["O", 0.8476, 0.5419, 0.7177], ["Be", 0.5626, 0.9455, 0.2774], ["O", 0.0091, 0.7176, 0.8786], ["Y", 0.4448, 0.2951, 0.4326], ["Be", 0.7285, 0.0567, 0.7143], ["Y", 0.3192, 0.4571, 0.6524], ["O", 0.9967, 0.9701, 0.6823], ["Be", 0.3671, 0.2409, 0.6588], ["O", 0.9489, 0.7522, 0.6275], ["Be", 0.0411, 0.865, 0.6705], ["O", 0.8987, 0.8211, 0.4296], ["O", 0.7171, 0.5199, 0.8204], ["O", 0.2118, 0.0991, 0.8956], ["O", 0.7174, 0.6523, 0.5259], ["O", 0.2645, 0.5586, 0.3928], ["Be", 0.9864, 0.816, 0.8409], ["O", 0.4007, 0.8774, 0.4479], ["O", 0.6291, 0.8667, 0.2643], ["O", 0.5909, 0.5191, 0.4068], ["O", 0.5165, 0.6818, 0.4961], ["O", 0.8581, 0.2539, 0.2683], ["Be", 0.895, 0.1516, 0.2926], ["Y", 0.1979, 0.2355, 0.3289], ["Y", 0.6096, 0.9856, 0.3969], ["Be", 0.2989, 0.0513, 0.5244], ["Y", 0.0528, 0.6304, 0.6662], ["Y", 0.8785, 0.889, 0.7581], ["O", 0.2878, 0.263, 0.6123], ["O", 0.4821, 0.9441, 0.3276], ["O", 0.9784, 0.2242, 0.6213], ["O", 0.6934, 0.709, 0.7141], ["O", 0.1634, 0.8556, 0.6893], ["O", 0.3314, 0.7621, 0.6779], ["Y", 0.3507, 0.9427, 0.6364], ["O", 0.8129, 0.3249, 0.8049], ["Be", 0.6899, 0.2276, 0.8392], ["O", 0.3443, 0.0691, 0.3943], ["Y", 0.2853, 0.3509, 0.7769], ["O", 0.4955, 0.6475, 0.6256], ["O", 0.1416, 0.2731, 0.5327], ["O", 0.8461, 0.5641, 0.3579], ["Y", 0.2815, 0.831, 0.7624], ["Y", 0.7882, 0.576, 0.4491], ["O", 0.6469, 0.2035, 0.3905], ["H", 0.5484, 0.0759, 0.2105], ["H", 0.1991, 0.9872, 0.2652], ["H", 0.1797, 0.4383, 0.2578], ["H", 0.4059, 0.5615, 0.2939], ["H", 0.188, 0.0329, 0.9242], ["H", 0.9766, 0.7012, 0.916], ["H", 0.2137, 0.8612, 0.8722], ["H", 0.5623, 0.0289, 0.868]]}, "definitions": "The barrier for holes is the channel's valence edge less the insulator's, and that for electrons is the insulator's conduction edge less the channel's. By our own rule, the glass's valence edge passes over one filled level for every 20 anions, which in oxides usually puts it 0.2 to 0.7 eV under the highest, and with nitrogen can put it further. Its conduction edge passes over up to as many empty levels that are spread over fewer than ten atoms.", "run_times": ["r²SCAN and HSE06 on the channel in our DFT code, 2 runs (3 to 12 atoms): 24 to 45 s each on 16 vCPUs (AMD EPYC, Intel Xeon).", "melt, quench and vibrations of the glass with PET-MAD, 6 runs (117 atoms): 1,626 to 2,444 s each on 4 vCPUs (AMD EPYC).", "r²SCAN relaxation of the glass in our DFT code, 6 runs (117 atoms): 111 to 686 s each on 16 vCPUs (AMD EPYC, Intel Xeon).", "levels of the glass in our DFT code, once with HSE06 and twice with dielectric-dependent PBE0, 6 runs (117 atoms): 167 to 436 s each on 16 vCPUs (AMD EPYC, Intel Xeon).", "melt and quench of the film with PET-MAD, 16 runs (147 atoms): 973 to 2,232 s each on 4 vCPUs (AMD EPYC, Intel Xeon).", "relaxation of the sheet on the film with PET-MAD and D3, 16 runs (183 atoms): 476 to 751 s each on 4 vCPUs (AMD EPYC).", "r²SCAN+rVV10 relaxation of the stack in our DFT code, 16 runs (183 atoms): 81 to 248 s each on 16 vCPUs (AMD EPYC, Intel Xeon)."]}